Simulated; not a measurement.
{"formula": "TlAgI2", "space_group": "I4/mcm", "property": "Seebeck coefficient against doping and temperature", "of": {"carriers": "holes"}, "method": {"name": "Boltzmann equation at a constant relaxation time, on HSE06's bands with spin–orbit coupling, as our own script fitted them to its levels and r²SCAN's", "program": "The DFT code and BoltzTraP2 26.3.1", "known_error": "In our only tests with gaps over 1 eV in r²SCAN, on three oxides and TiCoSb, whose gaps reach 2.2 eV, it fell short of all 14 measured coefficients, typically by a third."}, "notes": ["BoltzTraP2 interpolated the bands from 69 k-points that symmetry leaves distinct, and misses further points near the edges by about 2 meV.", "Each mass is that of one parabolic band with as many holes and the same conductivity or Seebeck coefficient.", "The values without an axis are for grains of all orientations side by side.", "While one sign of carrier conducts, the coefficient depends on how the relaxation time changes with energy, and not on its length. The second set of values has scattering in proportion to the density of states, which in doped crystals missed measurements by more, nearly always falling short, and sometimes had the wrong sign.", "Doping only moves the Fermi level in the static crystal's bands, which is crude at 10²¹ per cm³. Phonon drag and polarons are left out, and whether the crystal can be so doped or so heated isn't calculated.", "The remaining notes are on the crystal's structure and ground state.", "r²SCAN+rVV10 puts Cu's and Ag's filled d levels too high, so such a compound's gap is typically 1 to 2 eV too narrow, and can close.", "With spin–orbit coupling a gap in r²SCAN+rVV10 is usually too narrow, so it needn't be nearer the real one than the gap without."], "caution": "Some of these results are doubtful; see the notes after them.", "structure": {"cell": {"a": 8.285, "c": 7.673}, "sites": [["Tl", "4a", 0, 0, 0.25], ["Ag", "4b", 0, 0.5, 0.25], ["I", "8h", 0.1821, 0.6821, 0]], "relaxed_in": "r²SCAN+rVV10", "starting_structure": "a measured one from the Crystallography Open Database"}, "values": {"net_doping_per_cm3": [1e+18, 1e+19, 1e+20, 1e+21], "seebeck_coefficient_microvolt_per_K": {"300 K": [423, 232, 85, 62], "600 K": [540, 345, 178, 101], "900 K": [638, 441, 260, 132]}, "seebeck_coefficient_with_scattering_by_density_of_states_microvolt_per_K": {"300 K": [365, 177, 32, -47], "600 K": [458, 262, 84, -24], "900 K": [529, 332, 144, 6]}, "seebeck_coefficient_by_axis_microvolt_per_K": {"a": {"300 K": [416, 223, 69, 17], "600 K": [509, 313, 137, 47], "900 K": [588, 391, 206, 87]}, "c": {"300 K": [438, 247, 107, 79], "600 K": [582, 388, 222, 122], "900 K": [684, 487, 302, 150]}}, "conductivity_over_relaxation_time_1e18_per_ohm_m_s": {"300 K": [0.045, 0.44, 3.7, 18], "600 K": [0.035, 0.34, 3.0, 16], "900 K": [0.024, 0.24, 2.2, 14]}, "conductivity_over_relaxation_time_by_axis_1e18_per_ohm_m_s": {"a": {"300 K": [0.044, 0.43, 3.2, 7.1], "600 K": [0.03, 0.29, 2.3, 6.7], "900 K": [0.017, 0.17, 1.4, 6.1]}, "c": {"300 K": [0.045, 0.46, 4.6, 38], "600 K": [0.044, 0.44, 4.3, 35], "900 K": [0.038, 0.38, 3.7, 31]}}, "undoped_seebeck_coefficient_microvolt_per_K": {"900 K": -404}, "undoped_seebeck_coefficient_with_scattering_by_density_of_states_microvolt_per_K": {"900 K": -651}, "undoped_seebeck_coefficient_by_axis_microvolt_per_K": {"a": {"900 K": -493}, "c": {"900 K": -300}}, "undoped_conductivity_over_relaxation_time_1e18_per_ohm_m_s": {"900 K": 9.2e-05}, "undoped_conductivity_over_relaxation_time_by_axis_1e18_per_ohm_m_s": {"a": {"900 K": 7.4e-05}, "c": {"900 K": 0.00013}}, "undoped_carriers_of_each_sign_per_cm3": {"900 K": 1200000000000000.0}, "fermi_level_below_the_valence_band_top_eV": {"300 K": [-0.06, 0.0, 0.11, 0.29], "600 K": [-0.19, -0.07, 0.07, 0.27], "900 K": [-0.37, -0.19, 0.0, 0.23]}, "conductivity_mass_in_electron_masses": {"300 K": [0.63, 0.64, 0.76, 1.6], "600 K": [0.81, 0.82, 0.96, 1.8], "900 K": [1.2, 1.2, 1.3, 2.0]}, "seebeck_mass_in_electron_masses": {"300 K": [0.58, 0.58, 0.64, 2.1], "600 K": [0.72, 0.73, 0.85, 1.8], "900 K": [1.0, 1.0, 1.1, 1.7]}, "highest_power_factor_over_relaxation_time_1e10_W_per_m_K2_s": {"300 K": 6.8, "600 K": 16, "900 K": 25}, "doping_at_that_power_factor_per_cm3": {"300 K": 1e+21, "600 K": 1e+21, "900 K": 1e+21}, "seebeck_coefficient_at_that_power_factor_microvolt_per_K": {"300 K": 62, "600 K": 101, "900 K": 132}, "with_a_coefficient_of_at_least_100_microvolt_per_K": {"highest_power_factor_over_relaxation_time_1e10_W_per_m_K2_s": {"300 K": 2.9}, "doping_at_that_power_factor_per_cm3": {"300 K": 4e+19}, "seebeck_coefficient_at_that_power_factor_microvolt_per_K": {"300 K": 137}}, "gap_of_these_bands_eV": 1.71}, "ground_state": {"method": "r²SCAN+rVV10", "program": "dft", "energy_above_hull_meV_per_atom": 0, "magnetic_order": "none"}, "notes_on_the_results": {"notes": ["The bands are r²SCAN's, corrected by a fit to HSE06's own levels at 36 k-points. Near the edges the fit misses a point that is left out of it by about 4 meV, on average.", "The bands have a gap of 1.71 eV, against a gap of 1.48 eV in r²SCAN with spin–orbit coupling.", "Within 0.3 eV of their top, the valence bands have maxima at the zone-boundary point k = (1, 0, 0) (one valley). Here k is in the reciprocal axes of the conventional cell. Valleys with a barrier of under 15 meV between them count as one.", "The undoped values hang on the gap, and the coefficient above all on the assumption that electrons and holes have the same relaxation time. At 900 K they hold only for a perfect crystal, since a real one's defects can outnumber so few carriers. At 900 K the coefficient can be tens of μV/K off, since the sums count no state over 18 kT from the Fermi level. At 300 and 600 K the gap is too wide for the sums to give them.", "The highest power factor is sought among the dopings of 10¹⁷ to 10²¹ per cm³ that give the coefficient the carriers' own sign, and leave the Fermi level within 0.5 eV of the gap. At 300, 600 and 900 K it is still rising at one of those limits. At 300 K its coefficient is under 100 μV/K in size, so the carriers' own conduction of heat would leave a poor thermoelectric.", "The remaining notes are on the crystal's structure and ground state.", "An estimate puts this formula's other structure higher. It rests on a stored DFT result in the DFT code's r²SCAN, shifted by a fit to the scale of the DFT code's r²SCAN+rVV10. Only the shift depends on a structure that a learned potential relaxed."]}, "run_times": {"this_property": ["r²SCAN single point, 2 runs (8 atoms): 7 s (32 k-points) and 9 s (192 k-points) on 4 vCPUs (AMD EPYC).", "r²SCAN single point with band energies, 2 runs (8 atoms, 32 k-points): 5 s (bands at 3 k-points) and 7 s (bands at 36 k-points) on 4 vCPUs (AMD EPYC).", "r²SCAN+SOC single point with band energies, 3 runs (8 atoms, 32 k-points): from 11 s (bands at 21 k-points) to 30 s (bands at 72 k-points) on 16 vCPUs (AMD EPYC), summing to 56 s.", "r²SCAN+SOC single point with band energies (8 atoms, 32 k-points, bands at 6 k-points): 34 s on 4 vCPUs (AMD EPYC).", "Gaussian-process model of a hybrid's correction to the bands, 3 runs: 1 s each on 4 vCPUs (Intel Xeon), summing to 3 s.", "HSE06+SOC single point with band energies, 3 runs (8 atoms, 3×3×3 k-mesh, light settings): from 52 s to 86 s (both of those: bands at 9 k-points) on 32 vCPUs, summing to 3.6 min.", "BoltzTraP2, band interpolation and Boltzmann transport (8 atoms, 7 bands, 69 irreducible k-points): 5 s on 4 vCPUs (Intel Xeon).", "BoltzTraP2, band interpolation and search for valleys (8 atoms, 7 bands, 69 irreducible k-points): 2 s on 4 vCPUs (Intel Xeon).", "Together these used 2.3 vCPU-hours."]}}